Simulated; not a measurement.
{"formula": "Ni8AlAs2", "space_group": "Immm", "property": "plasma frequency and Fermi velocity", "method": {"name": "r²SCAN", "program": "The DFT code and BoltzTraP2 26.3.1", "known_error": "In our tests on 28 metals, its plasma frequencies missed the measured ones by 13% in the median and were mostly too high, most of all in the magnets Fe and FeSn, at 1.7 and 2.6 times the measured."}, "notes": ["BoltzTraP2 interpolated the bands from 645 irreducible k-points. The sums over the Fermi surface are at 300 K, without spin–orbit coupling. The plasma frequency is Drude's, unscreened. All electrons are taken to have one mean free path λ, which isn't calculated. Correlations that make electrons heavier are left out."], "values": {"plasma_frequency_eV": 3.45, "rms_fermi_velocity_1e5_m_per_s": 3.33, "resistivity_times_mean_free_path_1e-16_ohm_m2": 14.8, "lowest_plasma_frequency_eV": 2.87, "highest_plasma_frequency_eV": 4.09, "resistivity_times_mean_free_path_along_best_axis_1e-16_ohm_m2": 10.8, "resistivity_times_mean_free_path_along_worst_axis_1e-16_ohm_m2": 19.9}, "structure": {"cell": {"a": 3.597, "b": 6.499, "c": 10.93}, "sites": [["Ni", "4g", 0, 0.2855, 0], ["Ni", "4i", 0, 0, 0.1514], ["Ni", "8l", 0, 0.2337, 0.3342], ["Al", "2b", 0, 0.5, 0.5], ["As", "4j", 0.5, 0, 0.3254]], "relaxed_in": "r²SCAN", "starting_structure": "a calculated one from the Alexandria database"}, "ground_state": {"method": "r²SCAN", "program": "dft", "energy_above_hull_meV_per_atom": 39, "magnetic_order": "none"}, "notes_on_the_results": {"notes": ["The plasma frequency is 4.09 eV along b, 3.28 along c and 2.87 along a, with a root mean square of 3.45. On their own k-mesh, these sums have 0.48 states per eV and atom at the Fermi level.", "The resistivity times λ is 10.8 × 10⁻¹⁶ Ω m² along b, 16.5 along c and 19.9 along a, with a harmonic mean of 14.8."]}, "run_times": {"this_property": ["r²SCAN single point with band energies, 5 runs (11 atoms, 432 k-points): from 10 s (bands at 98 k-points) to 26 s (bands at 645 k-points) on 16 vCPUs (AMD EPYC), summing to 90 s.", "BoltzTraP2, band interpolation and Boltzmann transport, 3 runs (11 atoms): from 4 s (7 bands, 98 irreducible k-points) to 6 s (8 bands, 645 irreducible k-points) on 4 vCPUs (Intel Xeon), summing to 14 s.", "Together these used 25 vCPU-minutes."]}}